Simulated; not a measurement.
{"formula": "LiCaPt2Si2", "space_group": "P-3m1", "property": "orbital make-up of the electronic states", "method": {"name": "r²SCAN, with Löwdin's projections of the states", "program": "our DFT code", "known_error": "In our tests on 61 crystals, our DFT code and VASP agreed within 0.05 eV on a centre and 1 point on a share nine times in ten, but another choice of orbitals often changes a share by 10 to 60% of itself, and typically moves a centre by 0.1 eV, or by 0.3 for an early metal's d and 0.7 for a metal's p."}, "notes": ["Our DFT code projects the states on free atoms' orbitals, made orthogonal by Löwdin's method, and our own script averages over energy, so counts and shares are approximate.", "A shell's centre is the mean energy of the middle 80% of its filled states, over all its element's atoms, and its marks are the means around their 10% and 90% points. Its count includes its share of the bonds, so a formally empty shell has one too.", "Energies are from the Fermi level, and states are counted down to −12 eV, or −17 for Si 3p. A shell may have gaps between its marks, so its centre is a mean and needn't be a level. Weight in a distant band can pull a mark far out, and the centre too.", "Densities of states are of both spins, and are converged to about 5%, except beside narrow peaks and in dips. Those at the Fermi level are averaged over about 0.1 eV, so beside a steep edge they take in its tail.", "The rest of the states lies in shells that aren't named, such as most elements' outer s, or in no orbital, as between the atoms. Most metals' empty p shells aren't projected on, so their neighbours' counts and shares take in part of that weight.", "The empty d shell of Ca is projected on for the shares, and not for the counts.", "The d shell of Ca is wide enough to take in part of the neighbours' states, so its weight at the Fermi level can be too high.", "These states are calculated without spin–orbit coupling, which would split Pt 5d."], "structure": {"cell": {"a": 4.167, "c": 6.883}, "sites": [["Li", "1a", 0, 0, 0], ["Ca", "1b", 0, 0, 0.5], ["Pt", "2d", "1/3", "2/3", 0.1856], ["Si", "2d", "1/3", "2/3", 0.8152]], "relaxed_in": "r²SCAN", "starting_structure": "a calculated one from the Alexandria database"}, "values": {"filled_shells": {"Pt 5d": {"electrons_per_atom": 9.1, "centre_eV": -4.07, "lower_mark_eV": -5.9, "upper_mark_eV": -2.2}, "Si 3p": {"electrons_per_atom": 3.1, "centre_eV": -3.7, "lower_mark_eV": -6.2, "upper_mark_eV": -0.5}}, "states_at_the_fermi_level_per_eV_per_atom": 0.35, "mean_states_per_eV_per_atom_in_ranges_from_the_fermi_level": {"−1.5 to 0 eV": 0.39, "−0.3 to 0 eV": 0.39, "0 to 0.3 eV": 0.36, "0 to 1.5 eV": 0.32}, "shares_at_the_fermi_level_percent": {"Si 3p": 46, "Pt 5d": 24, "Ca 3d": 13, "the rest": 16}, "states_at_the_fermi_level_per_eV_per_atom_of_its_element": {"Ca 3d": 0.28, "Pt 5d": 0.25, "Si 3p": 0.49}}, "ground_state": {"method": "r²SCAN", "program": "our DFT code", "energy_above_hull_meV_per_atom": 3, "magnetic_order": "none"}, "notes_on_the_results": {"notes": ["Within 1.5 eV of the Fermi level the density of states, per eV and atom and averaged over about 0.1 eV, is highest (0.43) at −0.50 eV. Within 1.5 eV of the Fermi level it is lowest (0.28) at +1.40 eV."]}, "run_times": {"this_property": ["Our DFT code, r²SCAN single point with density of states, 2 runs (6 atoms, 500 k-points, 3,240-point k-mesh for the density of states): 8 to 12 s each on 16 vCPUs (Intel Xeon).", "Of these, the runs added for the analysis of the shells (methods run: r²SCAN) used 3.2 vCPU-minutes.", "Of these, the runs added for the analysis of the Fermi level (methods run: r²SCAN) used 2.1 vCPU-minutes.", "A calculation may also rest on runs that weren't added for it."]}}